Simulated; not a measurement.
{"formula": "Sc2Mn3Si", "space_group": "C2", "property": "orbital make-up of the electronic states", "method": {"name": "r²SCAN, with Löwdin's projections of the states", "program": "our DFT code", "known_error": "In our tests on 61 crystals, our DFT code and VASP agreed within 0.05 eV on a centre and 1 point on a share nine times in ten, but another choice of orbitals often changes a share by 10 to 60% of itself, and typically moves a centre by 0.1 eV, or by 0.3 for an early metal's d and 0.7 for a metal's p."}, "notes": ["Our DFT code projects the states on free atoms' orbitals, made orthogonal by Löwdin's method, and our own script averages over energy, so counts and shares are approximate.", "A shell's centre is the mean energy of the middle 80% of its filled states, over all its element's atoms, and its marks are the means around their 10% and 90% points. Its count includes its share of the bonds, so a formally empty shell has one too.", "Energies are from the Fermi level, and states are counted down to −12 eV, or −17 for Sc 3d and Si 3p. A shell may have gaps between its marks, so its centre is a mean and needn't be a level. Weight in a distant band can pull a mark far out, and the centre too.", "Densities of states are of both spins, and are converged to about 5%, except beside narrow peaks and in dips. Those at the Fermi level are averaged over about 0.1 eV, so beside a steep edge they take in its tail.", "The rest of the states lies in shells that aren't named, such as most elements' outer s, or in no orbital, as between the atoms. Most metals' empty p shells aren't projected on, so their neighbours' counts and shares take in part of that weight.", "The d shell of Sc is wide enough to take in part of the neighbours' states, so its weight in the filled states and at the Fermi level can be too high.", "The remaining notes are on the crystal's structure and ground state.", "r²SCAN can give a metal moments that are too large, or that the real one lacks, and can choose the wrong order.", "r²SCAN's large moments on Mn made several metals' volumes over 5% too large in our tests."], "caution": "The crystal's structure or ground state is in some doubt; see the notes after the results.", "values": {"filled_shells": {"Sc 3d": {"electrons_per_atom": 1.9, "centre_eV": -1.59, "lower_mark_eV": -4.3, "upper_mark_eV": -0.3}, "Mn 3d": {"electrons_per_atom": 5.6, "centre_eV": -2.92, "lower_mark_eV": -4.1, "upper_mark_eV": -0.9}, "Si 3p": {"electrons_per_atom": 3.4, "centre_eV": -3.51, "lower_mark_eV": -5.4, "upper_mark_eV": -1.2}}, "states_at_the_fermi_level_per_eV_per_atom": 0.77, "mean_states_per_eV_per_atom_in_ranges_from_the_fermi_level": {"−1.5 to 0 eV": 0.8, "−0.3 to 0 eV": 0.75, "0 to 0.3 eV": 0.89, "0 to 1.5 eV": 0.98}, "shares_at_the_fermi_level_percent": {"Mn 3d": 46, "Sc 3d": 32, "Si 3p": 4, "the rest": 18}, "states_at_the_fermi_level_per_eV_per_atom_of_its_element": {"Sc 3d": 0.74, "Mn 3d": 0.71, "Si 3p": 0.19}}, "structure": {"cell": {"a": 8.892, "b": 5.205, "c": 5.138, "beta": 123.96}, "sites": [["Sc", "4c", 0.1264, 0, 0.881], ["Mn", "2a", 0, 0.4995, 0], ["Mn", "4c", 0.2466, 0.2713, 0.4968], ["Si", "2b", 0, 0.5335, 0.5]], "relaxed_in": "r²SCAN", "starting_structure": "a calculated one from the Alexandria database"}, "ground_state": {"method": "r²SCAN", "program": "our DFT code", "energy_above_hull_meV_per_atom": 47, "magnetic_order": "antiferromagnetic"}, "notes_on_the_results": {"notes": ["Within 1.5 eV of the Fermi level the density of states, per eV and atom and averaged over about 0.1 eV, is highest (1.18) at +0.75 eV. Within 1.5 eV of the Fermi level it is lowest (0.60) at −0.90 eV.", "The remaining notes are on the crystal's structure and ground state.", "The crystal's relaxation began in space group R-3m with 6 atoms in the primitive cell, and didn't keep that symmetry.", "Another structure of this formula, one from the Materials Project in space group P6_3/mmc, lies 8 meV per atom below the crystal.", "A non-collinear magnetic order, of which none was calculated, is likely to be lower.", "Against the structure on which the magnetic orders were first compared, the lowest one's relaxation strains the crystal by up to 2.3% and shifts atoms by up to 0.11 Å."]}, "run_times": {"this_property": ["Our DFT code, r²SCAN single point with density of states (12 atoms, 8×8×8 k-mesh, 16×16×16 k-mesh for the density of states, spin-polarised): 3.8 min on 16 vCPUs (AMD EPYC)."]}}